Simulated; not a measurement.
{"formula": "In4Ti3Br12", "space_group": "Cm", "property": "refractive index and optical absorption", "method": {"name": "r²SCAN+U+rVV10 by independent particles, moved to HSE06's gap, without excitons, local fields, phonons or spin–orbit coupling", "program": "dft", "known_error": "We have no test on magnets, and in our tests on 54 other crystals with direct gaps over 1.2 eV, it missed the refractive index measured below the gap by 3% on average."}, "notes": ["In a magnet one shift for all transitions is crude, and those within an ion's own shell, which colour many such crystals, are missing.", "Spin–orbit coupling, which is left out, may change the gap and this spectrum.", "HSE06 can hold up moments and open a false gap in a compound that is really a metal, as many with one d electron or a mixed valence are.", "The onsets share the error of HSE06's gap. In our tests on 44 magnetic insulators of 3d metals, HSE06 missed the measured gap, mostly an edge of absorption, by 0.7 eV on average, and was usually too wide.", "The remaining notes are on the crystal's structure and ground state.", "In our tests on five chlorides and bromides, the gap in r²SCAN with a U was up to 1.5 eV too narrow.", "r²SCAN+U+rVV10 can choose the wrong magnetic order, or give one to a crystal that really has none.", "With a U, an order of the d orbitals can distort a crystal far more than it really does."], "caution": "Some of these results are doubtful; see the notes after them.", "structure": {"cell": {"a": 12.755, "b": 7.373, "c": 13.015, "beta": 107.67}, "sites": [["In", "2a", 0, 0, 0], ["In", "2a", 0.1678, 0, 0.592], ["In", "2a", 0.3661, 0, 0.2168], ["In", "2a", 0.5978, 0, 0.8242], ["Ti", "2a", 0.6683, 0, 0.1543], ["Ti", "2a", 0.7545, 0, 0.4025], ["Ti", "2a", 0.8483, 0, 0.6638], ["Br", "2a", 0.0516, 0, 0.7786], ["Br", "2a", 0.4691, 0, 0.0314], ["Br", "2a", 0.6409, 0, 0.5419], ["Br", "2a", 0.8754, 0, 0.2713], ["Br", "4b", 0.128, 0.2511, 0.2809], ["Br", "4b", 0.2121, 0.2516, 0.0292], ["Br", "4b", 0.3056, 0.252, 0.7807], ["Br", "4b", 0.3851, 0.2557, 0.5334]], "relaxed_in": "r²SCAN+U+rVV10 (U = 1.4 eV on Ti)", "starting_structure": "a calculated one from the Materials Cloud three-dimensional crystals database, as copied in the data set Massive Atomic Diversity"}, "values": {"refractive_index_at_long_wavelengths": 2.21, "electronic_permittivity": 4.9, "refractive_index_at_589_nm": 2.13, "refractive_index_at_589_nm_by_polarisation": {"nearly perpendicular to the ab plane": 1.8, "along b": 2.27, "at 3° from a": 2.28}, "birefringence_at_long_wavelengths": 0.187, "birefringence_at_589_nm": 0.485, "abbe_number": null, "onset_of_direct_absorption_at_1_per_μm_eV": 1.78, "onset_above_band_gap_eV": 0.06, "onset_of_direct_absorption_at_10_per_μm_eV": 1.81, "direct_absorption_at_589_nm_per_μm": 1.4, "efficiency_of_an_ideal_solar_cell_0.5_μm_thick_by_direct_absorption_percent": 14.1}, "ground_state": {"method": "r²SCAN+U+rVV10", "program": "dft", "energy_above_hull_meV_per_atom": 3, "magnetic_order": "antiferromagnetic", "kind_of_order_is_decided_in_this_method": false}, "notes_on_the_results": {"notes": ["Every transition is moved up by 0.56 eV, which makes the least direct gap 1.78 eV, as in HSE06. The band gap in HSE06 is 1.72 eV, and without phonons nothing is absorbed between the two.", "The transition across r²SCAN+U+rVV10's least direct gap is weak: its Kane energy 2|p|²/m is 0.12 eV, as a mean over polarisations. The first transition at that point whose mean Kane energy is 1 eV or more lies 2.74 eV higher. But absorption is strong just above that gap, so the transition across the least direct gap doesn't describe the edge.", "Some polarisation reaches 1 per μm at 1.78 eV, but from 2.45 to 2.76 eV none does, and only at 2.83 eV do they all. The first polarisation lies perpendicular to the ab plane and the last along b, 90° apart. In between, the strongest absorption falls back to 0.01 per μm, at 2.02 eV.", "Up to 9 eV, the mean ε₂, smoothed, has a peak of 7.7 at 5.6 eV.", "Light of 589 nm lies above the direct gap, so the index there is the real part of a complex one, which we haven't tested and which can change fast with the wavelength. The mean index rises by 0.8951 from 656 to 486 nm, for an Abbe number of 1.3, which doesn't count, since the crystal absorbs at or near those wavelengths.", "Sunlight (AM1.5G) offers 21.9 mA/cm² above the band gap of 1.72 eV, of which a film 500 nm thick on a mirror, with no reflection at its front, absorbs 10.9 by direct transitions. With only the radiative loss of a perfect absorber with that gap, a film's efficiency would be 14.1%.", "A weaker band lies below the main absorption, and the onset at 1 per μm may be either's.", "The remaining notes are on the crystal's structure and ground state.", "The crystal's relaxation began in space group R-3m with 19 atoms in the primitive cell, and didn't keep that symmetry.", "The magnetic order is undecided, since the lowest states are too close to rank with confidence.", "The gap depends on the order: in r²SCAN+U+rVV10 and on the same k-points, another state, with a net moment of 2.0 μB per formula unit, has a gap that is 0.12 eV narrower."]}, "run_times": {"this_property": ["HSE06 single point with band energies (38 atoms, 9 k-points, bands at 7 k-points, spin-polarised): 2.9 min on 32 vCPUs (AMD EPYC).", "r²SCAN+U+rVV10 single point with independent-particle optics (38 atoms, 54 k-points, 232 empty bands, spin-polarised): 95 min on 32 vCPUs (AMD EPYC).", "r²SCAN+U+rVV10 single point with independent-particle optics (38 atoms, 54 k-points, 1 k-point for the optics, 90 empty bands, spin-polarised): 4.5 min on 16 vCPUs (AMD EPYC).", "Together these used 53 vCPU-hours."]}}